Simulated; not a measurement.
{"formula": "LiGaO2", "space_group": "R-3m", "property": "electric field gradients and quadrupole couplings", "method": {"name": "r²SCAN", "program": "dft", "known_error": "In our tests on 74 crystals, 83 quadrupole couplings of various elements lay typically 10% from the measured ones, and within 25% four times in five, though small ones can be far off."}, "notes": ["The gradients are for atoms at rest. Vzz is the tensor's principal value of largest size. A coupling is the size of eQVzz/h, for the isotope's tabulated quadrupole moment Q (Stone, IAEA, INDC(NDS)-0833, 2021).", "The remaining notes are on the crystal's structure and ground state.", "The measured crystal that matches it was made under high pressure, and may be only metastable at normal pressure.", "A real form can lie above another if it is made at high pressure or temperature. DFT can also misrank two forms, as r²SCAN puts rutile above anatase, and hcp Co above bcc.", "The gap in r²SCAN is typically 20 to 30% too narrow, by our tests."], "structure": {"cell": {"a": 2.908, "c": 14.408}, "sites": [["Li", "3a", 0, 0, 0], ["Ga", "3b", 0, 0, 0.5], ["O", "6c", 0, 0, 0.2415]], "relaxed_in": "r²SCAN", "starting_structure": "a measured one from the Crystallography Open Database"}, "values": {"sites": {"Li": {"Vzz_1e21_V_per_m2": 0.041, "asymmetry": 0.0, "isotope": "7Li", "quadrupole_coupling_size_MHz": 0.04, "highest_NQR_line_MHz": 0.02}, "Ga": {"Vzz_1e21_V_per_m2": 1.6, "asymmetry": 0.0, "Vzz_axis": "along c", "isotope": "69Ga", "quadrupole_coupling_size_MHz": 6.61, "highest_NQR_line_MHz": 3.31}, "O": {"Vzz_1e21_V_per_m2": -2.15, "asymmetry": 0.0, "isotope": "17O", "quadrupole_coupling_size_MHz": 1.33, "highest_NQR_line_MHz": 0.4}}}, "measured": ["Measured on LiGaO2 (Pna21): field gradient asymmetry 0.37 (for Ga, by solid-state NMR, on a powder).", "Measured on LiGaO2 (Pna21): quadrupole coupling 6.17 MHz (for Ga, for ⁶⁹Ga, by solid-state NMR, on a powder)."], "ground_state": {"method": "r²SCAN", "program": "dft", "energy_above_hull_meV_per_atom": 38, "magnetic_order": "none"}, "notes_on_the_results": {"notes": ["By Löwdin's projections, Ga's p orbital along the axis of Vzz holds 0.47 electrons, and the two across it 0.44 each on average. These counts move charge from anions to cations, so they compare only between sites with like neighbours, and to about 0.03 electron. In our tests an imbalance of under 0.2 electron followed the gradient poorly.", "The remaining notes are on the crystal's structure and ground state.", "The crystal lies 38 meV per atom above another structure of this formula, a measured one (COD 1526802) in space group Pna2_1."]}, "run_times": {"this_property": ["r²SCAN single point with electric field gradients (4 atoms, 1,323 k-points): 4 s on 4 vCPUs (AMD EPYC).", "r²SCAN single point (4 atoms, 1,323 k-points): 4 s on 4 vCPUs (AMD EPYC).", "Together these used 32 vCPU-seconds."]}}